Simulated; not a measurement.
{"series": "Capture at the levels of C_O in rutile SnO₂", "what_changes": "the charge", "about": "These values are gathered from the members' own records, and the series may have further members that aren't given here. A pair of members is compared in the methods that have both. The methods disagree on it if two put it in opposite orders, each by more than any stated margin, and it's otherwise too close to tell if one is within that margin. Signs are counted likewise. A percentage is null where the mean size is within the margin. Agreement between methods doesn't show that they're right.", "quantities": [{"quantity": "the level above the valence band, in eV", "methods_and_checks": ["DFT, in supercells of 120 to 224 sites, with the screened hybrid HSE06, r²SCAN with 1/ε∞ of exact exchange (DD-r²SCAN), the middle-range hybrid HISS and plain r²SCAN. Each has its own band edges and its own curves, along the line between the two charges' minima. A small v is a vacancy. HSE06's levels passed their lab check, missing 55 measured ones, mostly in Si, Ge and GaN, by 0.13 eV on average (10% of the gap), while HISS's and r²SCAN's failed it. HSE06's differences within a host missed by 0.14 eV, nearly their own mean size, its only three in oxides were about 0.4 eV too shallow, and no gate oxide or silicon nitride was checked."], "members": [{"member": "(+6/+5)", "note": "+5 is never the stable charge. Its own record has further notes. In C_O(+6), C has left its site. In C_O(+5), C has left its site. The search for starts, in HSE06 or r²SCAN, met a state well under its own lowest C_O(+6), at this charge or another, in which the host had rearranged further or another defect had formed. That state wasn't taken as a start. The search for starts, in HSE06 or r²SCAN, met a state well under its own lowest C_O(+5), at this charge or another, in which the host had rearranged further or another defect had formed. That state wasn't taken as a start.", "HSE06": 1.35, "DD-r²SCAN": 1.93, "HISS": 2.15}, {"member": "(+3/+2)", "note": "Its own record has further notes. In C_O(+3), C has left its site. In C_O(+2), C has left its site. Its +3 is a form that was reached from a neighbouring charge, 1.22 eV (43% of the gap) under the search's, and other members may have such a form uncounted. The search for starts, in HSE06 or r²SCAN, met a state well under its own lowest C_O(+3), at this charge or another, in which the host had rearranged further or another defect had formed. That state wasn't taken as a start.", "HSE06": 2.08, "DD-r²SCAN": 2.54, "HISS": 2.61, "r²SCAN": 1.2}, {"member": "(0/-1)", "note": "0 is never the stable charge. Its own record has further notes.", "HSE06": 2.1, "DD-r²SCAN": 2.58, "HISS": 2.76, "r²SCAN": 1.2}]}, {"quantity": "the mean of the two charges' relaxation energies, in eV", "methods_and_checks": ["DFT, in supercells of 120 to 224 sites, with the screened hybrid HSE06, r²SCAN with 1/ε∞ of exact exchange (DD-r²SCAN), the middle-range hybrid HISS and plain r²SCAN. Each has its own band edges and its own curves, along the line between the two charges' minima. A small v is a vacancy. These missed their lab check: 20 in HSE06, mostly in GaN, were too large by 0.17 eV on average (53% of their mean), as an offset and not a factor, though changes within a host were good to 28%."], "members": [{"member": "(+6/+5)", "note": "+5 is never the stable charge. Its own record has further notes. In C_O(+6), C has left its site. In C_O(+5), C has left its site. HSE06's, DD-r²SCAN's, HISS's and r²SCAN's rest on an extended curve."}, {"member": "(+3/+2)", "note": "Its own record has further notes. In C_O(+3), C has left its site. In C_O(+2), C has left its site. Its +3 is a form that was reached from a neighbouring charge, 1.22 eV (43% of the gap) under the search's, and other members may have such a form uncounted. HSE06's and r²SCAN's rest on an extended curve. In DD-r²SCAN the relaxation energy of C_O(+2) is from a calculated point that the curves leave out, where the carrier has partly spread.", "HSE06": 1.89, "DD-r²SCAN": 2.03, "HISS": 2.18, "r²SCAN": 1.73}, {"member": "(0/-1)", "note": "0 is never the stable charge. Its own record has further notes.", "HSE06": 0.82, "DD-r²SCAN": 0.86, "HISS": 0.91, "r²SCAN": 0.73}]}, {"quantity": "the classical barrier to capturing an electron, in eV, where the level is in the gap and the curves give one under 2.5", "methods_and_checks": ["DFT, in supercells of 120 to 224 sites, with the screened hybrid HSE06, r²SCAN with 1/ε∞ of exact exchange (DD-r²SCAN), the middle-range hybrid HISS and plain r²SCAN. Each has its own band edges and its own curves, along the line between the two charges' minima. A small v is a vacancy. These missed their lab check: half of 16 in HSE06 were 0.12 to 2.3 eV where the measured activation energy is under 0.09, so a high one doesn't show that the real capture is slow."], "members": [{"member": "(+6/+5)", "note": "+5 is never the stable charge. Its own record has further notes. In C_O(+6), C has left its site. In C_O(+5), C has left its site. HSE06's is 0.2 to 0.3, by where the extension begins. DD-r²SCAN's rests on an extended curve."}, {"member": "(+3/+2)", "note": "Its own record has further notes. In C_O(+3), C has left its site. In C_O(+2), C has left its site. Its +3 is a form that was reached from a neighbouring charge, 1.22 eV (43% of the gap) under the search's, and other members may have such a form uncounted. HSE06's, DD-r²SCAN's, HISS's and r²SCAN's rest on an extended curve."}, {"member": "(0/-1)", "note": "0 is never the stable charge. Its own record has further notes.", "HSE06": 0.0, "DD-r²SCAN": 0.09, "r²SCAN": 0.01}]}, {"quantity": "the classical barrier to capturing a hole, in eV, where the level is in the gap and the curves give one under 2.5", "methods_and_checks": ["DFT, in supercells of 120 to 224 sites, with the screened hybrid HSE06, r²SCAN with 1/ε∞ of exact exchange (DD-r²SCAN), the middle-range hybrid HISS and plain r²SCAN. Each has its own band edges and its own curves, along the line between the two charges' minima. A small v is a vacancy. These missed their lab check: half of 16 in HSE06 were 0.12 to 2.3 eV where the measured activation energy is under 0.09, so a high one doesn't show that the real capture is slow."], "members": [{"member": "(+6/+5)", "note": "+5 is never the stable charge. Its own record has further notes. In C_O(+6), C has left its site. In C_O(+5), C has left its site."}, {"member": "(+3/+2)", "note": "Its own record has further notes. In C_O(+3), C has left its site. In C_O(+2), C has left its site. Its +3 is a form that was reached from a neighbouring charge, 1.22 eV (43% of the gap) under the search's, and other members may have such a form uncounted.", "HSE06": 0.03, "HISS": 0.02}, {"member": "(0/-1)", "note": "0 is never the stable charge. Its own record has further notes.", "r²SCAN": 0.09}]}]}